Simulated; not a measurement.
{"formula": "Sr2GeN2", "space_group": "P4_2/mbc", "property": "band gap", "method": {"name": "HSE06, without phonons or spin–orbit coupling, but for the values that name the coupling", "program": "dft"}, "notes": ["The change that spin–orbit coupling makes to the gap is from HSE06 made self-consistent with it."], "caution": "The crystal's structure or ground state is in some doubt; see the notes after the results.", "values": {"band_gap_eV": 0.33, "gap_type": "direct", "valence_top_at": "Γ", "conduction_bottom_at": "Γ", "least_direct_gap_eV": 0.33, "band_gap_with_spin_orbit_eV": 0.32, "least_direct_gap_with_spin_orbit_eV": 0.32}, "structure": {"cell": {"a": 11.768, "c": 5.387}, "sites": [["Sr", "8h", 0.0222, 0.3483, 0], ["Sr", "8h", 0.133, 0.919, 0], ["Ge", "8h", 0.2441, 0.6508, 0], ["N", "8h", 0.0989, 0.1337, 0], ["N", "8h", 0.1656, 0.5119, 0]], "relaxed_in": "r²SCAN", "starting_structure": "a measured one from the Crystallography Open Database"}, "ground_state": {"method": "r²SCAN", "program": "dft", "energy_above_hull_meV_per_atom": 0, "band_gap_eV": 0.0, "magnetic_order": "none"}, "notes_on_the_results": {"notes": ["The remaining notes are on the crystal's structure and ground state.", "The ground state's bands, in r²SCAN, touch or overlap only slightly, and that functional can close a real gap."], "on_the_method": {"known_error": "In our tests on 27 semiconductors to which it gave under 1 eV, HSE06 missed the measured gap by 0.2 eV on average."}}, "run_times": {"this_property": ["HSE06 single point with band energies, 5 runs (40 atoms): from 41 s (12 k-points, bands at 2 k-points) to 1.7 min (45 k-points, bands at 5 k-points) on 32 vCPUs (AMD EPYC), summing to 6.2 min.", "r²SCAN+SOC single point with band energies (40 atoms, 54 k-points, with a search for the band edges over many further k-points): 84 s on 16 vCPUs (AMD EPYC).", "HSE06+SOC single point (40 atoms, 45 k-points): 13 min on 32 vCPUs (Intel Xeon).", "HSE06+SOC single point with band energies (40 atoms, 45 k-points, bands at 5 k-points): 1.7 h on 8 vCPUs (Intel Xeon).", "Together these used 24 vCPU-hours."]}}